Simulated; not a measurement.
{"formula": "Y2Pd4Al5", "space_group": "Fmmm", "property": "electric field gradients and quadrupole couplings", "method": {"name": "r²SCAN", "program": "our DFT code", "known_error": "In our tests on 74 crystals, 83 quadrupole couplings of various elements lay typically 10% from the measured ones, and within 25% four times in five, though small ones can be far off."}, "notes": ["The gradients are for atoms at rest. Vzz is the tensor's principal value of largest size. A coupling is the size of eQVzz/h, for the isotope's tabulated quadrupole moment Q (Stone, IAEA, INDC(NDS)-0833, 2021). A site's number counts its element's sites in the structure's order.", "The gradient at Pd is what is left of large parts that cancel. In our repeats of gradients over 0.3 × 10²¹ V/m² that passed our other checks, our DFT code's and VASP's sizes differed by over a quarter at 3 of 36 sites of Pd and 12 of 55 of Pt."], "caution": "Some of these results are doubtful; see the notes after them.", "values": {"sites": {"Y": {"Vzz_1e21_V_per_m2": 10.2, "asymmetry": 0.05}, "Pd": {"Vzz_1e21_V_per_m2": -2.79, "asymmetry": 0.93, "isotope": "105Pd", "quadrupole_coupling_size_MHz": 44.5, "highest_NQR_line_MHz": 11.9}, "Al1": {"Vzz_1e21_V_per_m2": -2.38, "asymmetry": 0.6, "Vzz_axis": "along c", "isotope": "27Al", "quadrupole_coupling_size_MHz": 8.44, "highest_NQR_line_MHz": 2.38}, "Al2": {"Vzz_1e21_V_per_m2": -1.28, "asymmetry": 0.68, "Vzz_axis": "along c", "isotope": "27Al", "quadrupole_coupling_size_MHz": 4.54, "highest_NQR_line_MHz": 1.26}, "Al3": {"Vzz_1e21_V_per_m2": 3.41, "asymmetry": 0.82, "Vzz_axis": "along b", "isotope": "27Al", "quadrupole_coupling_size_MHz": 12.1, "highest_NQR_line_MHz": 3.29}}}, "structure": {"cell": {"a": 5.384, "b": 9.204, "c": 16.192}, "sites": [["Y", "8i", 0, 0, 0.3743], ["Pd", "16m", 0, 0.1614, 0.1299], ["Al", "4a", 0, 0, 0], ["Al", "8e", 0.25, 0.25, 0], ["Al", "8f", 0.25, 0.25, 0.25]], "relaxed_in": "r²SCAN", "starting_structure": "a calculated one from the Alexandria database"}, "ground_state": {"method": "r²SCAN", "program": "our DFT code", "energy_above_hull_meV_per_atom": 48, "magnetic_order": "none"}, "notes_on_the_results": {"notes": ["By Löwdin's projections, Al1's p orbital along the axis of Vzz holds 0.98 electrons, and the two across it 0.76 each on average; Al2's p orbital along the axis of Vzz holds 0.89 electrons, and the two across it 0.75 each on average; Al3's p orbital along the axis of Vzz holds 0.71 electrons, and the two across it 0.81 each on average. These counts move charge from anions to cations, so they compare only between sites with like neighbours, and to about 0.03 electron. In our tests such counts followed large changes of a gradient, but not always those of about 10%.", "At Y and Pd, a coarser mesh of k-points may change the gradient by up to a quarter, or by 0.04 × 10²¹ V/m² where it is small.", "Where the asymmetry is near 1, Vzz's sign and axis say little."]}, "run_times": {"this_property": ["Our DFT code, r²SCAN single point with electric field gradients (11 atoms, 1,029 k-points): 12 s on 16 vCPUs (AMD EPYC).", "Our DFT code, r²SCAN single point with electric field gradients (11 atoms, 448 k-points): 18 s on 4 vCPUs (AMD EPYC).", "Our DFT code, r²SCAN single point (11 atoms, 448 k-points): 37 s on 4 vCPUs (AMD EPYC).", "Together these used 6.9 vCPU-minutes."]}}